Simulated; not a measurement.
{"formula": "ZnGaSn", "space_group": "I4mm", "property": "relaxed structure and formation energy", "method": {"name": "r²SCAN", "program": "dft", "known_error": "On alloys and other crystals with few anions or none in our tests, it missed measured formation enthalpies by 0.05 eV per atom and volumes by 1.5% on average. Its competing phases and elements may have used any of our builds. Put on one zero, their energies agreed within 0.13 meV per atom in nine of ten, but about one magnetic run in fifty ended in another state."}, "notes": ["The values with spin–orbit coupling rest on a further run, with no atom moved. All the others leave it out.", "The hull is built from a list of measured and predicted phases of these elements, in the same method. Most of those were relaxed by a learned potential and then loosely by DFT, which in a few left the potential's cell as it was.", "The states at the Fermi level are averaged over about 0.1 eV.", "The formation energy is relative to hcp Zn, α-Ga and grey Sn.", "Our list of phases has no other structure of this formula, so none was compared.", "r²SCAN puts grey tin, the reference for Sn, about 0.1 eV per atom too far below white tin, the metal (against the real difference in Mehl et al., arXiv:2010.07168). So a metal's formation energy can be about 0.1 eV too high for each Sn atom, as our fit to measured intermetallics also finds, with a wide scatter. That changes its energy above the hull only where elemental Sn is a competing phase."], "structure": {"cell": {"a": 3.122, "c": 12.424}, "sites": [["Zn", "2a", 0, 0, 0], ["Ga", "2a", 0, 0, 0.3657], ["Sn", "2a", 0, 0, 0.6738]], "relaxed_in": "r²SCAN", "before_relaxation": {"source": "a calculated one from the Alexandria database", "space_group": "I4mm", "cell": {"a": 3.306, "c": 11.489}, "sites": [["Zn", "2a", 0, 0, 0], ["Ga", "2a", 0, 0, 0.366], ["Sn", "2a", 0, 0, 0.6774]]}}, "values": {"formation_energy_eV_per_atom": 0.217, "energy_above_hull_meV_per_atom": 217, "cohesive_energy_eV_per_atom": 2.31, "band_gap_eV": 0.0, "states_at_fermi_level_per_eV_per_atom": 0.37, "unenhanced_sommerfeld_coefficient_mJ_per_K2_per_mol_of_atoms": 0.88, "density_g_per_cm3": 6.96, "volume_Å3_per_atom": 20.18, "magnetic_order": "none", "formation_energy_with_spin_orbit_eV_per_atom": 0.22, "band_gap_with_spin_orbit_eV": 0.0, "states_at_fermi_level_with_spin_orbit_per_eV_per_atom": 0.37, "dimensions_of_bonding": 3, "is_polar": true, "nearest_neighbours_Å": {"Zn–Ga": 2.77, "Zn–Sn": 3.09}, "neighbours": {"Zn": "4 Ga at 2.77 Å, 4 Sn at 3.09 Å and 4 Zn at 3.12 Å [cuboctahedron]", "Ga": "4 Zn at 2.77 Å, 4 Ga at 3.12 Å and 4 Sn at 3.25 Å [cuboctahedron]", "Sn": "4 Zn at 3.09 Å, 4 Sn at 3.12 Å and 4 Ga at 3.25 Å [cuboctahedron]"}, "lowest_mixture_of_other_formulas": [{"formula": "Ga", "share_of_atoms": 0.333}, {"formula": "Sn", "share_of_atoms": 0.333}, {"formula": "Zn", "share_of_atoms": 0.333}], "energy_above_that_mixture_meV_per_atom": 217}, "notes_on_the_results": {"notes": ["DFT reaches this structure both by itself and after a learned potential has taken the relaxation's first steps. No distortion of lower symmetry was looked for, except any that an order of spins or orbitals brings, so the crystal may be unstable against one.", "No lower state came from starting with parallel spins."]}, "run_times": {"relaxation_and_ground_state": ["The learned potential PET-MAD, first guess at the structure, which DFT may not use (3 atoms): 9 s on 4 vCPUs (Intel Xeon).", "r²SCAN single point, 5 runs (3 atoms): from 5 s (512 k-points, light settings) to 10 s (512 k-points, spin-polarised, light settings) on 4 vCPUs (Intel Xeon), summing to 37 s.", "r²SCAN relaxation, 4 runs (3 atoms): from 8 s (243 k-points, 6 steps) to 34 s (800 k-points, 12 steps) on 4 vCPUs (Intel Xeon), summing to 64 s.", "r²SCAN relaxation (3 atoms, 3,888 k-points, 10 steps): 34 s on 16 vCPUs (Intel Xeon).", "r²SCAN single point with band energies (3 atoms, 800 k-points, bands at 313 k-points): 18 s on 4 vCPUs (Intel Xeon).", "r²SCAN single point with density of states (3 atoms, 3,087 k-points): 22 s on 4 vCPUs (Intel Xeon).", "r²SCAN+SOC single point with density of states (3 atoms, 3,087 k-points): 33 s on 16 vCPUs (Intel Xeon).", "Together these used 28 vCPU-minutes."]}}